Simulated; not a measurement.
{"step": "NHN* → N2* + H*", "face": "Rh(111)", "about": "Part of a network of reactions for the thermal atomic layer deposition of Rh on itself. The slab was cut from the crystal at rev-vdW-DF2's lattice (a = 3.811 Å), and is 6.6 Å thick, with its lowest 50% of atoms held. In rev-vdW-DF2's tests of this slab with Cl, CO and an adatom, a finer k-mesh than the energies' moved an energy of adsorption by up to 0.01 eV (0.6%), a wider cell (where the site was the same) by 0.04 eV (2.1%), and more held layers by 0.06 eV (3.0%), where the percentages are of those energies' mean size. The clean slab has no moment in rev-vdW-DF2, but r²SCAN+rVV10 has a magnetic state that is 3 meV an atom lower, which isn't used.", "method": "Plane-wave PAW DFT in our DFT code. rev-vdW-DF2 made the structures and vibrations, from starts that learned potentials proposed, and r²SCAN+rVV10, optB88-vdW and RPBE are single points on those structures. optB88-vdW is close kin to rev-vdW-DF2, so their agreement shows little, and RPBE has no dispersion, so it binds large fragments too weakly. A star marks what is adsorbed. Each fragment is alone in its cell on a clean face, where a film that grows is crowded and rough. Energies are electronic, with no zero-point energy unless they say so. The slab is Rh64, with its lowest 32 atoms held, in a cell of 1.01 nm² by 22.5 Å, with a dipole correction. Its k-mesh is 2×2 shifted for structures and 3×3 shifted for energies, which are extrapolated from a Gaussian smearing of 0.2 eV. Each energy had a search for lower electronic states. rev-vdW-DF2's also tested for a magnet, and the other methods have spin only where it found one. Wavenumbers are with the slab held still, so by the reduced mass the stretch of a bond to one of its atoms is too low, by up to about half where that atom is much the lighter. Reactants and products are each at their lowest found, and apart, from runs that aren't among those timed here. Atoms count as bonded within 1.22 times the sum of their covalent radii plus 0.1 Å, and hollows of different stacking aren't told apart.", "search": "The learned potential PET-MAD began 18 scans and 40 guesses with the bonds half made, and refined the lowest, which it also tried at 24 other places. Another learned potential climbed from 32 copies of the lowest tops. DFT tried 3 of the lowest paths, and a lower one may exist. Moves between sites and conformers are taken to be faster than the step. One calculator jumped between all these structures, which is the likely cause of any warning on its trajectory's energy.", "known_errors": ["Against 15 barriers of small molecules on Ru, Rh, Ir and NiAl, derived from measurements (three are those of functionals that match molecular beams, one of them RPBE), the mean absolute error was 0.41 eV (46% of the mean size) in rev-vdW-DF2, 0.50 (55%) in r²SCAN+rVV10, 0.35 (39%) in optB88-vdW and 0.16 (18%) in RPBE. On average rev-vdW-DF2 put the 7 from the gas 0.56 eV (77%) too low, the 5 splittings on the surface 0.29 eV (31%) too low and the 3 recombinations 0.28 eV (22%) too high. In rev-vdW-DF2, 29 differences between them of over 0.2 eV (0.87 on average) were 58% off, and 86% had the right sign. So rev-vdW-DF2 missed our pass mark (0.2 eV and 25%, with differences under 50% off and 85% right in sign). RPBE met it. Trends between faces are barely tested. No measured case had a halogen, a precursor or a large ligand, or was on Mo or a silicide.", "A random 162 steps were searched again on PET-MAD alone, about three times as hard and from another seed. In rev-vdW-DF2 its top was over 0.1 eV lower (about 14% of a typical barrier) in 24, and that much higher in 11. Only 10 of the lower ones were converged saddles that lead to the products, and those were at most 0.5 eV lower.", "As a test of the program alone, VASP made r²SCAN+rVV10 single points on the same structures for 1099 steps of smaller fragments without spin. Its barriers differed from our DFT code's by a mean 0.004 eV (0.6% of their mean size), and by at most 0.03."], "outcome": "The top is a saddle that was converged on DFT's forces, with a negative curvature along its mode. DFT relaxations from its two sides gave the structures before and after it. Those could stop at 0.05 eV/Å, so either may be a shelf and no true minimum. The saddle's mode hardly changes the reacting N–H distance, so it's mainly another motion, such as a turn, a slide or an approach to the slab.", "top_above_the_reactants_eV": {"rev-vdW-DF2": 0.67, "r²SCAN+rVV10": 0.78, "optB88-vdW": 0.66, "RPBE": 0.5, "range": "0.28 eV, 43% of their mean size (0.12 eV without RPBE)"}, "reaction_energy_eV": {"rev-vdW-DF2": -1.06, "r²SCAN+rVV10": -1.15, "optB88-vdW": -1.07, "RPBE": -1.24, "range": "0.18 eV, 16% of their mean size (0.09 eV without RPBE)", "signs": "agree"}, "rates": {"about": "By transition-state theory, at kT/h over the highest in free energy of the top and the two sides, with no tunnelling, diffusion or count of equivalent paths. Where two fragments meet, a constant is per site, and is to be multiplied by both coverages. The adsorbate's atoms vibrate harmonically on a rigid slab, with imaginary modes and those under 50 cm⁻¹ raised to that, which understates the entropy of what is loosely bound.", "°C": [200, 300, 400], "forward": {"rev-vdW-DF2_zero_point_change_to_the_top_eV": -0.07, "rev-vdW-DF2_prefactor_over_the_top_at_300_°C_per_s": "4.2e+13", "log10_rate_constant_per_s": {"rev-vdW-DF2": [7.1, 8.3, 9.2], "r²SCAN+rVV10": [5.9, 7.3, 8.3], "optB88-vdW": [7.2, 8.4, 9.2], "RPBE": [8.9, 9.8, 10.4], "range": [3.0, 2.5, 2.1], "range_without_RPBE": [1.3, 1.1, 0.9]}}, "backward": {"rev-vdW-DF2_zero_point_change_to_the_top_eV": 0.06, "rev-vdW-DF2_prefactor_over_the_top_at_300_°C_per_s": "6.0e+12", "log10_rate_constant_per_s": {"rev-vdW-DF2": [-6.4, -3.0, -0.7], "r²SCAN+rVV10": [-8.5, -4.7, -2.1], "optB88-vdW": [-6.4, -3.0, -0.6], "RPBE": [-6.5, -3.1, -0.7], "range": [2.1, 1.7, 1.5], "range_without_RPBE": [2.1, 1.7, 1.5]}}}, "in_rev-vdW-DF2": {"apart": {"NHN*": "N to 1 Rh (×2)", "H*": "H to 3 Rh", "N2*": "N to 1 Rh"}, "along_the_path": {"before": {"eV_against_the_top_on_the_structures_mesh": -0.03, "parting_N2–H3_Å": 1.04, "bonded": "N to 1 Rh"}, "top": {"eV_against_the_top_on_the_structures_mesh": 0.0, "parting_N2–H3_Å": 1.05, "bonded": "N to 1 Rh"}, "after": {"eV_against_the_top_on_the_structures_mesh": -1.73, "parting_N2–H3_Å": 4.66, "bonded": "N to 1 Rh; H to 3 Rh"}}, "at_the_top": {"bonds_to_the_slab_Å": {"N1–Rh(s)": [1.83]}, "own_bonds_Å": {"N1–N2": 1.19, "N2–H3": 1.05}, "bader_charge_e": -0.13, "bader_charges_e": {"N1": -0.23, "N2": -0.29, "H3": 0.4}, "work_function_eV": {"clean": 5.43, "with_it": 5.19}, "d_band_centre_of_the_bonded_atoms_when_clean_eV": -1.77, "largest_move_of_a_slab_atom_Å": 0.24, "wavenumbers_cm-1": "91i 44 130 196 425 454 1020 1738 2922", "structure_Å": "N1 0.00 0.00 2.05; N2 -0.31 0.60 3.03; H3 -0.79 1.53 2.91; Rh(s) 0.12 -0.23 0.24"}}, "run_times": ["a search for a fragment's poses with the learned potential PET-MAD (67 atoms): 99 s on 16 vCPUs (AMD EPYC).", "a search for a step's saddles with the learned potential PET-MAD (67 atoms): 712 s on 16 vCPUs (AMD EPYC).", "rev-vdW-DF2 search for a saddle and its ends in our DFT code, with the learned potential PET-MAD choosing the steps, 2 runs (67 atoms): 706 to 712 s each on 16 vCPUs (AMD EPYC).", "rev-vdW-DF2 relaxation of a slab in our DFT code (64 atoms): 27 s on 16 vCPUs (AMD EPYC).", "rev-vdW-DF2 single point on a slab in our DFT code, with a search for lower electronic states, 3 runs (64 to 67 atoms): 21 to 386 s each on 16 vCPUs (AMD EPYC).", "r²SCAN+rVV10 single point on a slab in our DFT code, with a search for lower electronic states, 2 runs (64 to 67 atoms): 103 to 168 s each on 16 vCPUs (AMD EPYC).", "optB88-vdW single point on a slab in our DFT code, with a search for lower electronic states, 2 runs (64 to 67 atoms): 43 to 71 s each on 16 vCPUs (AMD EPYC).", "RPBE single point on a slab in our DFT code, with a search for lower electronic states, 2 runs (64 to 67 atoms): 26 to 45 s each on 16 vCPUs (AMD EPYC).", "searches for saddles and their ends with a learned potential, and not DFT (67 atoms): 18 s on one shared H100.", "rev-vdW-DF2 force constants of an adsorbate by finite differences in our DFT code (67 atoms): 341 s on 16 vCPUs (AMD EPYC)."]}